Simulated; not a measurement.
{"formula": "K4CuAuSb2", "space_group": "C2/m", "property": "Mössbauer parameters", "of": {"nucleus": "197Au"}, "method": {"name": "r²SCAN+rVV10", "program": "dft", "known_error": "Those of linear gold(I) were 11 to 38% too small, and those of square-planar gold(III) up to 1.9 mm/s off, most of all where the measured one is near zero."}, "notes": ["Spin–orbit coupling is left out, which can move the gradients at and beside Au and Sb. In our tests it moved some heavy elements' by next to nothing, and Bi's in Bi₂Se₃ by over half.", "The line was fitted to shifts from −1.47 to +2.45 mm/s, so one outside that range may be further off.", "The remaining notes are on the crystal's structure and ground state.", "The gap in r²SCAN+rVV10 is typically 20 to 30% too narrow, by our tests."], "structure": {"cell": {"a": 7.911, "b": 10.411, "c": 6.234, "beta": 91.29}, "sites": [["K", "8j", 0.1585, 0.3302, 0.2548], ["Cu", "2a", 0, 0, 0], ["Au", "2c", 0, 0, 0.5], ["Sb", "4i", 0.2595, 0, 0.2363]], "relaxed_in": "r²SCAN+rVV10", "starting_structure": "a calculated one from the Open Quantum Materials Database"}, "values": {"sites": {"Au": {"isomer_shift_mm_per_s": null, "quadrupole_splitting_mm_per_s": -5.12, "Vzz_1e21_V_per_m2": -48.3, "asymmetry": 0.05, "Vzz_axis": "towards a neighbouring Sb"}}}, "ground_state": {"method": "r²SCAN+rVV10", "program": "dft", "energy_above_hull_meV_per_atom": 18, "magnetic_order": "none"}, "notes_on_the_results": {"notes": ["The parameters are for atoms at rest. Velocities are for the γ ray of 77.3 keV. The splitting has the sign of eQVzz, for the ground level's tabulated quadrupole moment Q of +547 mb (Stone, IAEA, INDC(NDS)-0833, 2021).", "At Au the isomer shift comes out as +3.45 mm/s.", "By Löwdin's projections in the DFT code, Au's d orbitals hold 9.79 electrons, and dxy + dx²−y² − (dxz + dyz)/2 − dz² is +0.14, with z along the axis of Vzz. These counts move charge from anions to cations, so they compare only between sites with like neighbours, and to about 0.03 electron. A positive imbalance makes Vzz more positive, but uneven p orbitals, which aren't counted, often outweigh it.", "The isomer shift is against a source in Pt, from the density at the nucleus by a straight line that is fitted to the measured shifts of 12 sites. It misses those by nearly a fifth of their range, so the shift isn't given as a value."]}, "run_times": {"this_property": ["r²SCAN+rVV10 single point with electric field gradients (8 atoms, 144 k-points): 14 s on 4 vCPUs (Intel Xeon).", "r²SCAN+rVV10 single point (8 atoms, 144 k-points): 41 s on 4 vCPUs (Intel Xeon).", "Together these used 3.7 vCPU-minutes."]}}